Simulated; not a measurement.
{"formula": "C12H16AgBF4N4O2", "space_group": "P-4", "property": "band gap", "method": {"name": "HSE06, without phonons or spin–orbit coupling, but for the values that name the coupling", "program": "dft"}, "structure": {"cell": {"a": 8.59, "c": 5.483}, "sites": [["Ag", "1a", 0, 0, 0], ["B", "1c", 0.5, 0.5, 0], ["C", "4h", 0.0979, 0.4077, 0.2218], ["C", "4h", 0.156, 0.2407, 0.5767], ["C", "4h", 0.2219, 0.3311, 0.3795], ["O", "2g", 0, 0.5, 0.3713], ["N", "4h", 0.1022, 0.1702, 0.7341], ["H", "4h", 0.0283, 0.3199, 0.1266], ["H", "4h", 0.1576, 0.4794, 0.0858], ["H", "4h", 0.2985, 0.4187, 0.4598], ["H", "4h", 0.2938, 0.2546, 0.2664], ["F", "4h", 0.3936, 0.4198, 0.8524]], "relaxed_in": "r²SCAN+rVV10", "starting_structure": "a measured one from the Crystallography Open Database"}, "values": {"band_gap_eV": 6.6, "gap_type": "direct", "valence_top_at": "X", "conduction_bottom_at": "X", "least_direct_gap_eV": 6.6, "band_gap_with_spin_orbit_eV": 6.53}, "ground_state": {"method": "r²SCAN+rVV10", "program": "dft", "energy_above_hull_meV_per_atom": 291, "band_gap_eV": 5.24, "magnetic_order": "none"}, "notes_on_the_results": {"notes": ["The gap with spin–orbit coupling is HSE06's, less the 0.07 eV that the coupling takes from the gap in r²SCAN on this structure.", "The remaining notes are on the crystal's structure and ground state.", "Its volume ends 12% smaller than in the measured structure from which it began. The calculation leaves out thermal and zero-point expansion."], "on_the_method": {"known_error": "In our tests on 19 crystals other than halides to which it gave over 6 eV, HSE06 missed the measured gap, mostly an edge of absorption, by 0.65 eV on average, and was usually too narrow."}}, "run_times": {"this_property": ["HSE06 single point with band energies (40 atoms, 16 k-points, bands at 1 k-point): 32 s on 16 vCPUs (AMD EPYC).", "r²SCAN single point (40 atoms, 24 k-points): 14 s on 4 vCPUs (AMD EPYC).", "r²SCAN single point (40 atoms, 90 k-points): 10 s on 16 vCPUs (AMD EPYC).", "r²SCAN single point with band energies, 2 runs (40 atoms, 24 k-points): 11 s (bands at 28 k-points) and 14 s (bands at 24 k-points) on 16 vCPUs (AMD EPYC).", "r²SCAN+SOC single point with band energies (40 atoms, 24 k-points, with a search for the band edges over many further k-points): 1.7 min on 16 vCPUs (AMD EPYC).", "Together these used 47 vCPU-minutes.", "Of these, the runs added for a study of the band edges with spin–orbit coupling (methods run: r²SCAN, r²SCAN+SOC) used 38 vCPU-minutes.", "A calculation may also rest on runs that weren't added for it."]}}